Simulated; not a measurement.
{"formula": "ThP2S6", "space_group": "P4_2/m", "property": "electric field gradients and quadrupole couplings", "method": {"name": "r²SCAN+rVV10", "program": "dft", "known_error": "In our tests on 74 crystals, 83 quadrupole couplings of various elements lay typically 10% from the measured ones, and within 25% four times in five, though small ones can be far off."}, "notes": ["The gradients are for atoms at rest. Vzz is the tensor's principal value of largest size. A coupling is the size of eQVzz/h, for the isotope's tabulated quadrupole moment Q (Stone, IAEA, INDC(NDS)-0833, 2021). A site's number counts its element's sites in the structure's order.", "Spin–orbit coupling is left out, which can move the gradients at and beside Th. In our tests it moved some heavy elements' by next to nothing, and Bi's in Bi₂Se₃ by over half.", "We haven't compared a gradient at Th with measurement, so the known error doesn't cover it.", "The remaining notes are on the crystal's structure and ground state.", "The gap in r²SCAN+rVV10 is typically 20 to 30% too narrow, by our tests."], "values": {"sites": {"Th": {"Vzz_1e21_V_per_m2": 14.7, "asymmetry": 0.0, "isotope": "229Th", "quadrupole_coupling_size_MHz": 1104, "highest_NQR_line_MHz": 331}, "P": {"Vzz_1e21_V_per_m2": 1.53, "asymmetry": 0.09}, "S1": {"Vzz_1e21_V_per_m2": 16.3, "asymmetry": 0.22, "Vzz_axis": "at right angles to c (towards a neighbouring P)", "isotope": "33S", "quadrupole_coupling_size_MHz": 27.3, "highest_NQR_line_MHz": 13.8}, "S2": {"Vzz_1e21_V_per_m2": 17.4, "asymmetry": 0.18, "Vzz_axis": "towards a neighbouring P", "isotope": "33S", "quadrupole_coupling_size_MHz": 29.2, "highest_NQR_line_MHz": 14.7}}}, "structure": {"cell": {"a": 6.887, "c": 9.926}, "sites": [["Th", "2e", 0, 0, 0.25], ["P", "4j", 0.0631, 0.3501, 0], ["S", "4j", 0.1787, 0.8237, 0], ["S", "8k", 0.2205, 0.3251, 0.1697]], "relaxed_in": "r²SCAN+rVV10", "starting_structure": "a calculated one from the Materials Project"}, "ground_state": {"method": "r²SCAN+rVV10", "program": "dft", "energy_above_hull_meV_per_atom": 0, "magnetic_order": "none"}, "notes_on_the_results": {"notes": ["By Löwdin's projections, S1's p orbital along the axis of Vzz holds 1.20 electrons, and the two across it 1.65 each on average; S2's p orbital along the axis of Vzz holds 1.17 electrons, and the two across it 1.66 each on average. These counts move charge from anions to cations, so they compare only between sites with like neighbours, and to about 0.03 electron. In our tests such counts followed large changes of a gradient, but not always those of about 10%."]}, "run_times": {"this_property": ["r²SCAN+rVV10 single point with electric field gradients (18 atoms, 96 k-points): 11 s on 16 vCPUs (AMD EPYC).", "r²SCAN+rVV10 single point (18 atoms, 96 k-points): 20 s on 16 vCPUs (AMD EPYC).", "Together these used 8.3 vCPU-minutes."]}}